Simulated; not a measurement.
{"formula": "Ca2MnNb2O8", "space_group": "C2/c", "property": "infrared spectrum", "method": {"name": "r²SCAN+U (U = 1.7 eV on Mn), from the harmonic vibrations at Γ and the Born charges, with those charges from Berry phases, and with the electronic permittivity in HSE06", "program": "dft", "known_error": "In our tests of r²SCAN on 200 measured infrared and Raman lines of 41 crystals, half of the frequencies were within 1.6% and nine in ten within 7%, soft ones worst, but no intensity was compared with a measurement; none of those tests was on a magnet."}, "notes": ["In our tests HSE06's electronic permittivity was 5% below the measured one in MnO, and 7 to 25% below PBEsol+U's in four oxides.", "By symmetry, the optical modes are 19Ag + 20Bg, seen in Raman spectra alone; and 18Au + 18Bu, seen in infrared spectra alone.", "Only a few kinds of bond are examined in naming a mode's motion, so it may also stretch others.", "The magnetic order has less symmetry than the atoms, and the modes are averaged over its domains, so any splitting that it causes is left out.", "The lines are at their harmonic, transverse frequencies. Stability away from Γ wasn't calculated. Intensities are areas, averaged over directions and for a mole of the formula as it's written. A relative one has the largest as 100, and is null where symmetry forbids the line. Brackets give the direction of the field that is absorbed. Only the main shares of the kinetic energy are given.", "The remaining notes are on the crystal's structure and ground state.", "In our tests on oxides of divalent Mn or Ni, the gap in r²SCAN with a U was mostly too narrow, by up to 1.8 eV.", "r²SCAN+U can choose the wrong magnetic order, or give one to a crystal that really has none."], "caution": "Some of these results are doubtful; see the notes after them.", "structure": {"cell": {"a": 19.029, "b": 6.287, "c": 5.468, "beta": 91.53}, "sites": [["Ca", "8f", 0.2093, 0.1846, 0.2439], ["Mn", "4e", 0, 0.146, 0.25], ["Nb", "8f", 0.1132, 0.3475, 0.7571], ["O", "8f", 0.0581, 0.1506, 0.5905], ["O", "8f", 0.0721, 0.3757, 0.0889], ["O", "8f", 0.1842, 0.4406, 0.51], ["O", "8f", 0.1843, 0.1481, 0.8453]], "relaxed_in": "r²SCAN+U (U = 1.7 eV on Mn)", "starting_structure": "a calculated one from the Materials Project"}, "values": {"infrared_active_lines": 36, "strongest_line_cm-1": 454, "its_intensity_km_per_mol": 1993, "total_intensity_km_per_mol": 12953, "highest_polar_longitudinal_frequency_cm-1": 825, "lines": [{"frequency_cm-1": 68, "symmetry": "Bg", "relative_intensity": null, "raman_active": true, "kinetic_energy": "Nb 37%, Ca 34%, O 26%"}, {"frequency_cm-1": 96, "symmetry": "Ag", "relative_intensity": null, "raman_active": true, "kinetic_energy": "Nb 56%, O 27%"}, {"frequency_cm-1": 98, "symmetry": "Au (∥ b)", "relative_intensity": 0, "raman_active": false, "kinetic_energy": "Ca 46%, Nb 37%"}, {"frequency_cm-1": 99, "symmetry": "Bu (⊥ b)", "relative_intensity": 4, "raman_active": false, "kinetic_energy": "O 49%, Ca 23%, Mn 18%"}, {"frequency_cm-1": 100, "symmetry": "Bg", "relative_intensity": null, "raman_active": true, "kinetic_energy": "O 46%, Nb 34%"}, {"frequency_cm-1": 110, "symmetry": "Au (∥ b)", "relative_intensity": 2, "raman_active": false, "kinetic_energy": "Ca 36%, Mn 32%, O 29%"}, {"frequency_cm-1": 121, "symmetry": "Ag", "relative_intensity": null, "raman_active": true, "kinetic_energy": "Mn 52%, Nb 20%"}, {"frequency_cm-1": 133, "symmetry": "Ag", "relative_intensity": null, "raman_active": true, "kinetic_energy": "Ca 47%, O 29%, Nb 23%"}, {"frequency_cm-1": 136, "symmetry": "Bg", "relative_intensity": null, "raman_active": true, "kinetic_energy": "Nb 51%, O 23%, Ca 21%"}, {"frequency_cm-1": 143, "symmetry": "Bu (⊥ b)", "relative_intensity": 32, "raman_active": false, "kinetic_energy": "O 43%, Ca 32%, Mn 21%"}, {"frequency_cm-1": 147, "symmetry": "Bg", "relative_intensity": null, "raman_active": true, "kinetic_energy": "Mn 83%"}, {"frequency_cm-1": 151, "symmetry": "Ag", "relative_intensity": null, "raman_active": true, "kinetic_energy": "Nb 29%, Ca 25%, Mn 25%"}, {"frequency_cm-1": 160, "symmetry": "Au (∥ b)", "relative_intensity": 13, "raman_active": false, "kinetic_energy": "Mn 40%, O 25%, Ca 19%"}, {"frequency_cm-1": 168, "symmetry": "Bg", "relative_intensity": null, "raman_active": true, "kinetic_energy": "O 42%, Mn 37%, Nb 18%"}, {"frequency_cm-1": 171, "symmetry": "Bu (⊥ b)", "relative_intensity": 5, "raman_active": false, "kinetic_energy": "Nb 46%, Ca 28%, O 20%"}, {"frequency_cm-1": 178, "symmetry": "Bu (⊥ b)", "relative_intensity": 3, "raman_active": false, "kinetic_energy": "Mn 49%, O 31%, Nb 19%"}, {"frequency_cm-1": 179, "symmetry": "Au (∥ b)", "relative_intensity": 7, "raman_active": false, "kinetic_energy": "O 55%, Ca 24%, Nb 19%"}, {"frequency_cm-1": 181, "symmetry": "Ag", "relative_intensity": null, "raman_active": true, "kinetic_energy": "Ca 48%, O 44%"}, {"frequency_cm-1": 194, "symmetry": "Ag", "relative_intensity": null, "raman_active": true, "kinetic_energy": "Nb 40%, O 36%, Mn 15%"}, {"frequency_cm-1": 197, "symmetry": "Bu (⊥ b)", "relative_intensity": 1, "raman_active": false, "kinetic_energy": "Mn 46%, Ca 26%, O 25%"}, {"frequency_cm-1": 198, "symmetry": "Bg", "relative_intensity": null, "raman_active": true, "kinetic_energy": "O 65%, Ca 25%"}, {"frequency_cm-1": 209, "symmetry": "Au (∥ b)", "relative_intensity": 0, "raman_active": false, "kinetic_energy": "Ca 46%, Nb 34%"}, {"frequency_cm-1": 226, "symmetry": "Bu (⊥ b)", "relative_intensity": 29, "raman_active": false, "kinetic_energy": "O 70%, Nb 16%"}, {"frequency_cm-1": 242, "symmetry": "Ag", "relative_intensity": null, "raman_active": true, "kinetic_energy": "O 62%, Ca 19%, Nb 19%"}, {"frequency_cm-1": 244, "symmetry": "Bg", "relative_intensity": null, "raman_active": true, "kinetic_energy": "Mn 39%, O 32%, Ca 19%"}, {"frequency_cm-1": 244, "symmetry": "Au (∥ b)", "relative_intensity": 3, "raman_active": false, "kinetic_energy": "O 67%, Nb 18%"}, {"frequency_cm-1": 253, "symmetry": "Ag", "relative_intensity": null, "raman_active": true, "kinetic_energy": "O 64%, Nb 20%, Ca 16%"}, {"frequency_cm-1": 256, "symmetry": "Bg", "relative_intensity": null, "raman_active": true, "kinetic_energy": "Ca 36%, Nb 31%, O 28%"}, {"frequency_cm-1": 258, "symmetry": "Bu (⊥ b)", "relative_intensity": 6, "raman_active": false, "kinetic_energy": "O 47%, Mn 19%, Nb 18%"}, {"frequency_cm-1": 271, "symmetry": "Au (∥ b)", "relative_intensity": 12, "raman_active": false, "kinetic_energy": "Ca 43%, O 37%, Nb 20%"}, {"frequency_cm-1": 283, "symmetry": "Au (∥ b)", "relative_intensity": 3, "raman_active": false, "kinetic_energy": "O 54%, Nb 31%, Ca 16%"}, {"frequency_cm-1": 284, "symmetry": "Bg", "relative_intensity": null, "raman_active": true, "kinetic_energy": "Ca 62%, O 32%"}, {"frequency_cm-1": 289, "symmetry": "Bu (⊥ b)", "relative_intensity": 4, "raman_active": false, "kinetic_energy": "O 62%, Ca 24%"}, {"frequency_cm-1": 296, "symmetry": "Bu (⊥ b)", "relative_intensity": 20, "raman_active": false, "kinetic_energy": "O 64%, Ca 27%"}, {"frequency_cm-1": 304, "symmetry": "Ag", "relative_intensity": null, "raman_active": true, "kinetic_energy": "O 66%, Nb 21%"}, {"frequency_cm-1": 306, "symmetry": "Bg", "relative_intensity": null, "raman_active": true, "kinetic_energy": "O 83%"}, {"frequency_cm-1": 316, "symmetry": "Ag", "relative_intensity": null, "raman_active": true, "kinetic_energy": "Ca 50%, O 47%"}, {"frequency_cm-1": 318, "symmetry": "Bu (⊥ b)", "relative_intensity": 71, "raman_active": false, "kinetic_energy": "O 50%, Nb 32%"}, {"frequency_cm-1": 319, "symmetry": "Au (∥ b)", "relative_intensity": 3, "raman_active": false, "kinetic_energy": "O 80%"}, {"frequency_cm-1": 326, "symmetry": "Bg", "relative_intensity": null, "raman_active": true, "kinetic_energy": "O 68%"}, {"frequency_cm-1": 334, "symmetry": "Ag", "relative_intensity": null, "raman_active": true, "kinetic_energy": "O 77%"}, {"frequency_cm-1": 350, "symmetry": "Bg", "relative_intensity": null, "raman_active": true, "kinetic_energy": "O 71%, Nb 24%"}, {"frequency_cm-1": 352, "symmetry": "Au (∥ b)", "relative_intensity": 11, "raman_active": false, "kinetic_energy": "O 74%, Nb 25%"}, {"frequency_cm-1": 359, "symmetry": "Ag", "relative_intensity": null, "raman_active": true, "kinetic_energy": "O 75%, Ca 20%"}, {"frequency_cm-1": 359, "symmetry": "Au (∥ b)", "relative_intensity": 0, "raman_active": false, "kinetic_energy": "O 89%"}, {"frequency_cm-1": 373, "symmetry": "Bg", "relative_intensity": null, "raman_active": true, "kinetic_energy": "O 45%, Ca 38%, Nb 17%"}, {"frequency_cm-1": 402, "symmetry": "Bu (⊥ b)", "relative_intensity": 0, "raman_active": false, "kinetic_energy": "O 58%, Ca 41%"}, {"frequency_cm-1": 406, "symmetry": "Ag", "relative_intensity": null, "raman_active": true, "kinetic_energy": "O 97%"}, {"frequency_cm-1": 420, "symmetry": "Bu (⊥ b)", "relative_intensity": 27, "raman_active": false, "kinetic_energy": "O 88%"}, {"frequency_cm-1": 426, "symmetry": "Ag", "relative_intensity": null, "raman_active": true, "kinetic_energy": "O 92%", "motion": "stretches Nb–O"}, {"frequency_cm-1": 438, "symmetry": "Bu (⊥ b)", "relative_intensity": 12, "raman_active": false, "kinetic_energy": "O 90%"}, {"frequency_cm-1": 442, "symmetry": "Bg", "relative_intensity": null, "raman_active": true, "kinetic_energy": "O 74%, Ca 20%"}, {"frequency_cm-1": 448, "symmetry": "Au (∥ b)", "relative_intensity": 48, "raman_active": false, "kinetic_energy": "O 75%, Ca 16%"}, {"frequency_cm-1": 454, "symmetry": "Bu (⊥ b)", "relative_intensity": 100, "raman_active": false, "kinetic_energy": "O 82%, Nb 17%", "motion": "stretches Nb–O"}, {"frequency_cm-1": 465, "symmetry": "Au (∥ b)", "relative_intensity": 12, "raman_active": false, "kinetic_energy": "O 92%"}, {"frequency_cm-1": 467, "symmetry": "Bg", "relative_intensity": null, "raman_active": true, "kinetic_energy": "O 94%", "motion": "stretches Nb–O"}, {"frequency_cm-1": 486, "symmetry": "Ag", "relative_intensity": null, "raman_active": true, "kinetic_energy": "O 84%", "motion": "stretches Nb–O"}, {"frequency_cm-1": 490, "symmetry": "Au (∥ b)", "relative_intensity": 12, "raman_active": false, "kinetic_energy": "O 96%", "motion": "stretches Nb–O"}, {"frequency_cm-1": 497, "symmetry": "Bg", "relative_intensity": null, "raman_active": true, "kinetic_energy": "O 92%"}, {"frequency_cm-1": 514, "symmetry": "Ag", "relative_intensity": null, "raman_active": true, "kinetic_energy": "O 94%"}, {"frequency_cm-1": 525, "symmetry": "Bu (⊥ b)", "relative_intensity": 9, "raman_active": false, "kinetic_energy": "O 90%"}, {"frequency_cm-1": 536, "symmetry": "Bg", "relative_intensity": null, "raman_active": true, "kinetic_energy": "O 93%", "motion": "stretches Nb–O"}, {"frequency_cm-1": 541, "symmetry": "Au (∥ b)", "relative_intensity": 37, "raman_active": false, "kinetic_energy": "O 93%", "motion": "stretches Nb–O"}, {"frequency_cm-1": 581, "symmetry": "Ag", "relative_intensity": null, "raman_active": true, "kinetic_energy": "O 94%", "motion": "stretches Nb–O"}, {"frequency_cm-1": 587, "symmetry": "Bu (⊥ b)", "relative_intensity": 15, "raman_active": false, "kinetic_energy": "O 91%", "motion": "stretches Nb–O"}, {"frequency_cm-1": 588, "symmetry": "Bg", "relative_intensity": null, "raman_active": true, "kinetic_energy": "O 97%", "motion": "stretches Nb–O"}, {"frequency_cm-1": 601, "symmetry": "Au (∥ b)", "relative_intensity": 11, "raman_active": false, "kinetic_energy": "O 96%", "motion": "stretches Nb–O"}, {"frequency_cm-1": 646, "symmetry": "Bu (⊥ b)", "relative_intensity": 96, "raman_active": false, "kinetic_energy": "O 89%", "motion": "stretches Nb–O"}, {"frequency_cm-1": 648, "symmetry": "Au (∥ b)", "relative_intensity": 4, "raman_active": false, "kinetic_energy": "O 86%", "motion": "stretches Nb–O"}, {"frequency_cm-1": 654, "symmetry": "Bg", "relative_intensity": null, "raman_active": true, "kinetic_energy": "O 87%", "motion": "stretches Nb–O"}, {"frequency_cm-1": 754, "symmetry": "Au (∥ b)", "relative_intensity": 30, "raman_active": false, "kinetic_energy": "O 98%", "motion": "stretches Nb–O"}, {"frequency_cm-1": 762, "symmetry": "Bg", "relative_intensity": null, "raman_active": true, "kinetic_energy": "O 97%", "motion": "stretches Nb–O"}, {"frequency_cm-1": 773, "symmetry": "Ag", "relative_intensity": null, "raman_active": true, "kinetic_energy": "O 87%", "motion": "stretches Nb–O"}, {"frequency_cm-1": 781, "symmetry": "Bu (⊥ b)", "relative_intensity": 4, "raman_active": false, "kinetic_energy": "O 92%", "motion": "stretches Nb–O"}, {"frequency_cm-1": 792, "symmetry": "Ag", "relative_intensity": null, "raman_active": true, "kinetic_energy": "O 88%", "motion": "stretches Nb–O"}]}, "ground_state": {"method": "r²SCAN+U", "program": "dft", "energy_above_hull_meV_per_atom": 70, "magnetic_order": "antiferromagnetic"}, "notes_on_the_results": {"notes": ["The second strongest line, at 646 cm⁻¹, is 96% as strong as the strongest, so a small error could make them change places.", "The Born charges, as means over directions and each element's atoms, are 2.57 for Ca, 2.78 for Mn, 5.43 for Nb and −2.35 for O. A line's dipole needn't follow from the mean Born charges, since their principal values run from −4.08 to −1.11 for O."]}, "run_times": {"this_property": ["r²SCAN+U finite-difference Γ-point phonons with their ground state (52 atoms, 30 k-points, spin-polarised): 32 min on 16 vCPUs (AMD EPYC).", "r²SCAN+U single point with Berry-phase polarisation, 79 runs (52 atoms, 54 k-points, spin-polarised): 44 s to 5.5 min each on 16 vCPUs, summing to 2.1 h.", "HSE06 single point (52 atoms, 8 k-points, spin-polarised): 64 s on 16 vCPUs (AMD EPYC).", "HSE06 DFPT permittivity and Born charges with their ground state (52 atoms, 8 k-points, further k-points of its own for the field's response, spin-polarised): 13 min on 32 vCPUs (AMD EPYC).", "Together these used 50 vCPU-hours."]}}